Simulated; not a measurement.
{"formula": "Y(BH4)3", "space_group": "Fm-3c", "property": "point defect", "of": {"defect": "Ge on B's site"}, "method": {"name": "r²SCAN supercell at one k-point, searched from several starting structures in PBEsol, corrected for its size, and set against HSE06's band edges", "program": "VASP 6.6.1, with our DFT code for the band edges and the permittivity, and pydefect 0.10.1 for the correction"}, "notes": ["Charges from +1 to −1 were calculated, in a supercell of 128 atoms whose images lie 11.0 Å apart. There, at one mean-value k-point, away from Γ, VASP relaxed eleven defect structures with PBEsol, and then, with r²SCAN, the best at each charge that the defect held. A relaxation stops, often at its first step in the second functional, once it is predicted to gain under 4 meV more in the first or 8 meV in the second, and that gain is counted. One that runs out of steps may have up to 50 meV left. The size correction (after Kumagai and Oba) uses a static permittivity of 5.0.", "The remaining notes are on the crystal's structure and ground state.", "The gap in r²SCAN is typically 20 to 30% too narrow, by our tests."], "caution": "Some of these results are doubtful; see the notes after them.", "structure": {"cell": {"a": 10.993}, "sites": [["Y", "8b", 0, 0, 0], ["B", "24c", 0.25, 0, 0], ["H", "96i", 0, 0.0927, 0.1886]], "relaxed_in": "r²SCAN", "starting_structure": "a calculated one from the Open Quantum Materials Database"}, "values": {"host_band_gap_eV": 5.89, "stable_charges": [1, 0, -1], "transition_levels": [{"charges": "+1/0", "above_valence_band_eV": 4.69, "below_conduction_band_eV": 1.2}, {"charges": "0/-1", "above_valence_band_eV": 4.7, "below_conduction_band_eV": 1.19}], "formation_energy_with_fermi_level_at_valence_band_top_eV": {"+1": -1.1, "0": 3.6, "-1": 8.3}, "formation_energy_with_fermi_level_in_mid_gap_eV": 1.85, "growth_for_these_energies": {"chemical_potentials_from_elements_at_0_K_eV": {"Ge": 0.0, "B": -0.26}, "in_equilibrium_with": ["elemental Ge", "solid YH₃ from the Materials Project", "solid YB₄ from the Materials Project"]}, "unpaired_electrons": {"+1": 0, "0": 1, "-1": 0}, "capture_of_a_carrier": {"charge_before": 0, "captures": "hole", "zero_phonon_line_eV": 4.69, "relaxation_energy_eV": 1.95, "mean_phonon_energy_meV": 104, "huang_rhys_factor": null, "classical_barrier_to_nonradiative_capture_eV": 0.97, "emission_peak_if_radiative_eV": 2.75, "emission_width_at_300_K_eV": 1.08}}, "ground_state": {"method": "r²SCAN", "program": "our DFT code", "energy_above_hull_meV_per_atom": 0, "magnetic_order": "none"}, "notes_on_the_results": {"notes": ["Aligned by the mean electrostatic potential, HSE06's valence-band top lies 0.54 eV below r²SCAN's, and its conduction-band bottom 0.28 eV above r²SCAN's, whose gap is 5.07 eV with the supercell's settings. Unless it is said below, a deep level stays put while those edges move, so its depth changes by that edge's shift.", "At a charge of +1, it has 4 H at 1.53 Å, where B had 4 H at 1.22 Å. At a charge of 0, with one unpaired electron and 36% of the atoms' spin on one Ge, it has 4 H at 1.58 to 1.65 Å, where B had 4 H at 1.22 Å, and lies 0.4 Å off the site, and 2 H atoms have moved 0.6 to 0.7 Å away from the defect's site. At a charge of −1, it has 4 H at 1.63 to 1.79 Å, where B had 4 H at 1.22 Å, and lies 0.7 Å off the site, and 2 H atoms have moved 0.8 to 0.9 Å off their sites.", "By these energies the crystal can't form from H₂ at 1000 K and 1 bar (−0.71 eV for H), so the growth that needs the least of that gas is taken, whether or not it is the best.", "At a charge of 0 the defect can capture a hole from the valence-band top, which frees 4.69 eV. The atoms then move, by 4.1 amu^½ Å in mass-weighted distance, and give 1.95 eV to phonons, so the emission peaks at 2.75 eV. Of that relaxation, 0.25 eV is the correction for the cell's size, mostly for the ions' polarisation beyond it. The motion and its forces are only those within the cell. By the forces that set off that motion, the phonons' mean energy is 104 meV, and so the Huang–Rhys factor is 19. That makes the band 1.06 eV wide at half its height in the cold, and 1.08 eV at 300 K. The two states' parabolas cross 0.97 eV up, which is the classical barrier to capture without light. Any error in HSE06's gap passes into these energies. Stiff modes rule the phonons' mean energy, and far softer ones the atoms' motion, so that Huang–Rhys factor can't be trusted. The hole is taken from its band's edge, though by this method it first traps itself in this crystal, by 0.84 eV, which would lower the zero-phonon line by as much. In our tests in GaN, this method's emission peaks were 0.15 to 0.9 eV too low.", "With the Fermi level less than 1.10 eV above the valence-band top its energy is below zero, so it would form until it had pushed the Fermi level back. The supercell's shape and volume were held, and the strain around this Ge reaches its images, so the formation energies may be too high or too low.", "The charge 0 is stable by only 0.01 eV, which is within this method's error, so it may not be stable at all. Only the nearest neighbours are listed, so longer bonds may be left out. HSE06 often makes so wide a gap too narrow, by a few tenths of an eV or, in the widest, by over 2 eV, so levels may lie further from one edge or both than is given, and one just inside the true gap may be missed. The edges' error also passes into the formation energies of charged states, and of those with a shallow or localised carrier."], "on_the_method": {"known_error": "Twenty donors' levels were 0.15 eV from measured ones on average, but the seven deeper than 0.1 eV were 0.4 off and the worst 1.4; formation energies were 0.5 eV off for Schottky and Frenkel pairs, nearly all in halides, and a like calculation of neutral oxygen vacancies was 0.8 eV off."}}, "run_times": {"this_property": ["Our DFT code, r²SCAN single point (32 atoms, 3×3×3 k-mesh): 4 s on 4 vCPUs (AMD EPYC).", "Our DFT code, HSE06 single point (32 atoms, 16 k-points): 14 s on 16 vCPUs (Intel Xeon).", "Our DFT code, r²SCAN single point with band energies (32 atoms, 4×4×4 k-mesh, bands at 4 k-points): 4 s on 4 vCPUs (AMD EPYC).", "Our DFT code, r²SCAN DFPT Γ-point phonons, permittivity and Born charges with their ground state (32 atoms, 3×3×3 k-mesh, further k-points of its own for the field's response): 15 s on 16 vCPUs (AMD EPYC).", "pydefect, finite-size charge corrections, 12 runs: 2 to 3 s each on 4 vCPUs, summing to 27 s.", "Its runs, timed or not, include those on the perfect crystal, and any on an element, but not those behind its hull of competing phases."]}}